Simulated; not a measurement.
{"formula": "Bi2S6O21", "space_group": "P-1", "property": "Seebeck coefficient against doping and temperature", "of": {"carriers": "holes"}, "method": {"name": "Boltzmann equation at a constant relaxation time, on HSE06's bands with spin–orbit coupling, as our own script fitted them to its levels and r²SCAN's", "program": "The DFT code and BoltzTraP2 26.3.1", "known_error": "In our only tests with gaps over 1 eV in r²SCAN, on three oxides and TiCoSb, whose gaps reach 2.2 eV, it fell short of all 14 measured coefficients, typically by a third. Our checks add no k-points between the lines that a note describes, so a value can occasionally be off by several times what they show, above all where many bands cross near an edge, as in a supercell."}, "notes": ["Each mass is that of one parabolic band with as many holes and the same conductivity or Seebeck coefficient.", "The values without an axis are for grains of all orientations side by side. In so low a symmetry the axes are the conductivity's principal ones, which are found anew at each doping and temperature.", "While one sign of carrier conducts, the coefficient depends on how the relaxation time changes with energy, and not on its length. The second set of values has scattering in proportion to the density of states, which in doped crystals missed measurements by more, nearly always falling short, and sometimes had the wrong sign.", "Doping only moves the Fermi level in the static crystal's bands, which is crude at 10²¹ per cm³. Phonon drag and polarons are left out, and whether the crystal can be so doped or so heated isn't calculated.", "The remaining notes are on the crystal's structure and ground state.", "With spin–orbit coupling a gap in r²SCAN is usually too narrow, so it needn't be nearer the real one than the gap without."], "caution": "Some of these results are doubtful; see the notes after them.", "values": {"net_doping_per_cm3": [1e+18, 1e+19, 1e+20, 1e+21], "seebeck_coefficient_microvolt_per_K": {"300 K": [685, 487, 288, 85], "600 K": [773, 575, 378, 193], "900 K": [824, 626, 428, 235]}, "seebeck_coefficient_with_scattering_by_density_of_states_microvolt_per_K": {"300 K": [659, 461, 262, 70], "600 K": [762, 564, 367, 189], "900 K": [824, 625, 428, 238]}, "seebeck_coefficient_by_axis_microvolt_per_K": {"best conducting": {"300 K": [677, 478, 278, 71], "600 K": [766, 567, 371, 193], "900 K": [null, null, null, null]}, "second": {"300 K": [696, 498, 299, 102], "600 K": [777, 578, 380, 188], "900 K": [815, 616, 418, 224]}, "third": {"300 K": [699, 500, 302, 108], "600 K": [796, 597, 400, 207], "900 K": [843, 645, 447, 252]}}, "conductivity_over_relaxation_time_1e18_per_ohm_m_s": {"300 K": [0.001, 0.01, 0.098, 0.64], "600 K": [0.00063, 0.0063, 0.062, 0.54], "900 K": [null, null, null, null]}, "conductivity_over_relaxation_time_by_axis_1e18_per_ohm_m_s": {"best conducting": {"300 K": [0.0018, 0.018, 0.17, 1.1], "600 K": [0.00099, 0.0099, 0.097, 0.83], "900 K": [null, null, null, null]}, "second": {"300 K": [0.00098, 0.0098, 0.094, 0.65], "600 K": [0.00066, 0.0066, 0.065, 0.57], "900 K": [0.00054, 0.0054, 0.053, 0.5]}, "third": {"300 K": [0.00032, 0.0032, 0.031, 0.22], "600 K": [0.00024, 0.0023, 0.023, 0.21], "900 K": [0.00021, 0.0021, 0.021, 0.2]}}, "fermi_level_below_the_valence_band_top_eV": {"300 K": [-0.17, -0.11, -0.05, 0.02], "600 K": [-0.38, -0.27, -0.15, -0.01], "900 K": [-0.61, -0.43, -0.25, -0.06]}, "conductivity_mass_in_electron_masses": {"300 K": [27, 28, 29, 44], "600 K": [45, 45, 46, 52], "900 K": [null, null, null, null]}, "seebeck_mass_in_electron_masses": {"300 K": [4.4, 4.4, 4.3, 3.0], "600 K": [4.4, 4.4, 4.4, 4.5], "900 K": [4.3, 4.3, 4.3, 4.3]}, "highest_power_factor_over_relaxation_time_1e10_W_per_m_K2_s": {"300 K": 0.99, "600 K": 2.0, "900 K": null}, "doping_at_that_power_factor_per_cm3": {"300 K": 3e+20, "600 K": 1e+21, "900 K": null}, "seebeck_coefficient_at_that_power_factor_microvolt_per_K": {"300 K": 203, "600 K": 193, "900 K": null}, "gap_of_these_bands_eV": 4.76}, "structure": {"cell": {"a": 6.623, "b": 10.239, "c": 11.66, "alpha": 90.78, "beta": 96.42, "gamma": 94.46}, "sites": [["Bi", "2i", 0.0821, 0.0927, 0.2639], ["Bi", "2i", 0.3326, 0.4138, 0.7196], ["S", "2i", 0.0812, 0.8112, 0.4512], ["S", "2i", 0.1413, 0.445, 0.2375], ["S", "2i", 0.172, 0.1672, 0.9297], ["S", "2i", 0.2023, 0.6686, 0.9063], ["S", "2i", 0.4268, 0.0694, 0.7733], ["S", "2i", 0.4586, 0.7022, 0.5398], ["O", "2i", 0.0028, 0.9106, 0.1304], ["O", "2i", 0.0054, 0.5087, 0.6904], ["O", "2i", 0.0236, 0.422, 0.1108], ["O", "2i", 0.0314, 0.8035, 0.569], ["O", "2i", 0.0747, 0.2476, 0.6344], ["O", "2i", 0.16, 0.9409, 0.42], ["O", "2i", 0.1761, 0.7761, 0.8259], ["O", "2i", 0.1834, 0.1666, 0.0529], ["O", "2i", 0.206, 0.2969, 0.8826], ["O", "2i", 0.2148, 0.3203, 0.2734], ["O", "2i", 0.2256, 0.703, 0.0254], ["O", "2i", 0.2433, 0.0081, 0.707], ["O", "2i", 0.2609, 0.7162, 0.442], ["O", "2i", 0.306, 0.5423, 0.2217], ["O", "2i", 0.3455, 0.5789, 0.8708], ["O", "2i", 0.3702, 0.0881, 0.9049], ["O", "2i", 0.3736, 0.6258, 0.6294], ["O", "2i", 0.4087, 0.0141, 0.2096], ["O", "2i", 0.4178, 0.3733, 0.5282], ["O", "2i", 0.4577, 0.1683, 0.426], ["O", "2i", 0.4846, 0.1992, 0.7338]], "relaxed_in": "r²SCAN", "starting_structure": "a calculated one from the Materials Project"}, "ground_state": {"method": "r²SCAN", "program": "dft", "energy_above_hull_meV_per_atom": 0, "magnetic_order": "none"}, "notes_on_the_results": {"notes": ["The holes are so heavy that they may hop rather than move in bands, which the calculation assumes.", "The bands are r²SCAN's, corrected by a fit to HSE06's own levels at 34 k-points. Near the edges the fit misses a point that is left out of it by about 4 meV, on average.", "The bands have a gap of 4.76 eV, against a gap of 3.77 eV in r²SCAN with spin–orbit coupling.", "Within 0.3 eV of their top, the valence bands have maxima at the zone-boundary point k = (0.5, 0, −0.5) (one valley), at the zone-boundary point k = (0.5, 0, 0) (one valley, 0.10 eV lower), at a point near k = (0.33, 0.28, −0.36) (2 valleys, 0.14 eV lower) and at the zone-boundary point k = (0.5, −0.5, 0) (one valley, 0.29 eV lower). Here k is in the reciprocal axes of the conventional cell. Valleys with a barrier of under 15 meV between them count as one. Where two bands cross, the interpolation can make the crossing look like a valley.", "The sums count the calculated bands' states within 1.2 eV of the band edges, with BoltzTraP2's limit on the Fermi function's argument (fd._FD_XMAX) set to 60. For the second set, our script finds the mean squared velocity at each energy in bins of 0.005 meV, on up to eight randomly shifted k-meshes.", "BoltzTraP2 interpolated the bands from 158 k-points that symmetry leaves distinct, and misses further points near the edges by about 3 meV. The crystal's lattice planes lie up to 11.6 Å apart, so each k-point near a band edge was put on a line of 12 across the zone, at right angles to those planes. As a check, the sums were repeated with lines of half as many, and with a Fourier series that is smoother from one line to the next, each time with other random shifts. That changes the given tables of Seebeck coefficients and conductivities by 5% or less, with a coefficient's size taken as at least 86 μV/K and at most 500. Any that it changes by over 5%, or doesn't give, is null, as is an axis's coefficient wherever its conductivity is. So is any mass or power factor that rests on one, or itself changes by over 10%, or whose best doping isn't settled.", "The highest power factor is sought among the dopings of 10¹⁷ to 10²¹ per cm³ that give the coefficient the carriers' own sign, and leave the Fermi level within 0.5 eV of the gap. At 600 K it is still rising at one of those limits.", "The remaining notes are on the crystal's structure and ground state.", "The ground state's band edges weren't searched for again with spin–orbit coupling, so its gap with that may be too wide.", "Without spin–orbit coupling, a wide gap in r²SCAN of an oxide of Bi is typically within about 10% of the measured edge of absorption."]}, "run_times": {"this_property": ["r²SCAN+SOC single point with band energies, 5 runs (58 atoms, 16 k-points): from 54 s (bands at 4 k-points) to 4.7 min (bands at 31 k-points) on 16 vCPUs, summing to 12 min.", "Gaussian-process model of a hybrid's correction to the bands, 3 runs: 2 s each on 4 vCPUs (AMD EPYC), summing to 6 s.", "HSE06+SOC single point with band energies, 5 runs (58 atoms, 6 k-points, bands at 6 k-points, light settings): 5.7 to 6.0 min each on 32 vCPUs (Intel Xeon), summing to 29 min.", "r²SCAN+SOC single point with band energies, 3 runs (58 atoms, 16 k-points, bands at 42 k-points): 4.9 to 6.7 min each on 16 vCPUs (Intel Xeon), summing to 17 min.", "BoltzTraP2, band interpolation and Boltzmann transport, 3 runs (58 atoms, 27 bands): from 17 s to 22 s (both of those: 158 irreducible k-points) on 4 vCPUs (AMD EPYC), summing to 60 s.", "BoltzTraP2, band interpolation and search for valleys (58 atoms, 27 bands, 38 irreducible k-points): 4 s on 4 vCPUs (AMD EPYC).", "Together these used 24 vCPU-hours."]}}